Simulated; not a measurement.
{"conductor": "IrAl (CsCl type)", "space_group": "Pm-3m (221)", "shape": "a free-standing (110) film", "atoms_in_the_bare_cut's_repeat": "Al3Ir3", "cover_on_the_upper_face": "O", "nominal_thickness_nm_at_r²SCAN's_lattice": 0.64, "series": ["The (110) films of IrAl (CsCl type), with O on the upper face", "Covers on the 0.64 nm (110) film of IrAl (CsCl type)"], "about": "The ballistic conductance counts the channels that are open along the current, with the atoms at rest. It's the most that this perfect periodic structure could pass, with ideal contacts, and isn't a resistivity: a real line conducts far less once it's longer than a mean free path, and roughness can scatter its surface's states most.", "method": "Plane-wave PAW DFT in VASP, in r²SCAN, PBEsol, RPBE and PBEsol+SOC, at 450 eV, with the datasets O, Al and Ir, about 13 Å of vacuum and no dipole correction. The structure is r²SCAN's, and in PBEsol and RPBE it's scaled evenly to that method's own bulk volume, without being relaxed again. PBEsol+SOC adds spin–orbit coupling to PBEsol's converged potential, without further self-consistency. The self-consistent run, which gives the work function, has a Gaussian smearing of 0.06 eV, and k-points that span 60 Å or more. In its fixed potential we took the bands and their slopes at 1740 k-points in r²SCAN, on a mesh that is 4 times as fine near the Fermi level. Our own script then continued each level linearly across its cell of that mesh, found the chemical potential at 300 K, and averaged the number of open channels over the electrons' energies. The bulk's values are calculated likewise, along the same direction. The nominal thickness is that of a layer that holds the conductor's atoms at the bulk's mean volume for an atom. The adsorption energy is over the bare film and half of a molecule of O2, at 0 K and with no zero-point energy, so a negative one binds. 1 fΩ m² is 10⁻¹⁵ Ω m², and one quantum is 77.5 µS.", "structure_found_by": "It's a flat cut through the crystal. It keeps r²SCAN's bulk lattice along its plane, in the shortest repeat. PBEsol relaxed all its atoms, both as cut and from a shaken start with no symmetry. The shaken one ended no lower, to within 4 meV, so r²SCAN then relaxed the other. Longer repeats and other packings weren't searched, so it needn't be the lowest form, and a real film might reconstruct or break up. One O atom in each repeat was then set on the upper face at 6 places in turn, and the whole film was shaken and relaxed in PBEsol. Those ended up to 2.64 eV apart, and r²SCAN relaxed the lowest, in any symmetry that it nearly had and that cost it no energy. Other coverages, other orders and starts beneath the face weren't tried. The cover has one atom in each repeat of the bare film, or 7.9 per nm². It's perfectly ordered, so it changes the bands but scatters nothing. Its atoms lie 3.0 Å apart, in rows that are 4.2 Å apart and run at 0° to [001] and 90° to [1-10]. r²SCAN's relaxation has 0.1 eV of smearing, and k-points that span 40 Å or more. With those it also tried a start with parallel moments and one with mixed signs. No moment of 0.1 μB stayed that lowers the cell by 3 meV, so the final runs start with no spin.", "tests": "Our sums gave free electrons' exact conductance within 1% in one, two and three dimensions, but they can miscount at a node or a small gap, usually upwards, unless the mesh there is very fine. Several metals' bulk conductances are within about 1% of those that a second code, our DFT code, gave by another method, and CoSi's and CuAl2's within 3%. A finer mesh moved most tested bulks' by at most about 1%. In seven films, of Cu, Ru, Mo, NiAl, MoP, CoSi and NbAs, a cutoff of 600 eV, 5 Å more vacuum, denser k-points or a finer mesh for the bands moved r²SCAN's conductance by at most 1.1%, its excess energy by 0.4% and its work function by 0.03 eV (0.7%). ", "lab_check": "The conductance hasn't been checked against measurements. The work functions missed our check, on 24 clean faces of ten elements, in films of 1.5 nm or more, against Derry, Kern and Worth's recommended values (as arXiv:1902.07811 quotes them). On average r²SCAN's were 0.28 eV (5.9%) off, PBEsol's 0.20 eV (4.2%) and RPBE's 0.41 eV (8.7%), mostly too low, where our mark was 5%. Their changes between faces were 38 to 43% off, against a mark of 35%, though about 89% had the right sign.", "results": {"r²SCAN": {"ballistic_conductance_along": {"[001]": {"in_quanta_of_2e2_over_h_per_nm_of_width": 7.3, "per_area_of_the_cross_section_per_fOhm_m2": 0.89, "the_bulk's_per_fOhm_m2": 0.322, "over_the_bulk's": 2.76, "over_the_bare_film's": 0.832, "quanta_with_the_chemical_potential_shifted_by_eV": {"-0.2": 6.61, "-0.1": 7.17, "+0.1": 7.3, "+0.2": 7.25}, "conductivity_over_the_bulk's_if_all_states_had_one_lifetime": 2.35}, "[1-10]": {"in_quanta_of_2e2_over_h_per_nm_of_width": 3.89, "per_area_of_the_cross_section_per_fOhm_m2": 0.475, "the_bulk's_per_fOhm_m2": 0.306, "over_the_bulk's": 1.55, "over_the_bare_film's": 0.56, "quanta_with_the_chemical_potential_shifted_by_eV": {"-0.2": 3.8, "-0.1": 4.06, "+0.1": 3.73, "+0.2": 3.58}, "conductivity_over_the_bulk's_if_all_states_had_one_lifetime": 0.693}}, "density_of_states_at_the_chemical_potential_per_eV_and_atom_of_the_conductor": 0.42, "the_bulk's_density_of_states": 0.181, "mean_of_the_two_faces'_work_functions_eV": 5.49, "adsorption_energy_eV_per_atom": -3.07}, "PBEsol": {"lengths_scaled_by": 0.9989, "ballistic_conductance_along": {"[001]": {"in_quanta_of_2e2_over_h_per_nm_of_width": 7.32, "per_area_of_the_cross_section_per_fOhm_m2": 0.894, "the_bulk's_per_fOhm_m2": 0.343, "over_the_bulk's": 2.61, "over_the_bare_film's": 0.826, "quanta_with_the_chemical_potential_shifted_by_eV": {"-0.2": 6.79, "-0.1": 7.26, "+0.1": 7.3, "+0.2": 7.28}, "conductivity_over_the_bulk's_if_all_states_had_one_lifetime": 2.16}, "[1-10]": {"in_quanta_of_2e2_over_h_per_nm_of_width": 3.94, "per_area_of_the_cross_section_per_fOhm_m2": 0.481, "the_bulk's_per_fOhm_m2": 0.321, "over_the_bulk's": 1.5, "over_the_bare_film's": 0.56, "quanta_with_the_chemical_potential_shifted_by_eV": {"-0.2": 3.95, "-0.1": 4.1, "+0.1": 3.74, "+0.2": 3.58}, "conductivity_over_the_bulk's_if_all_states_had_one_lifetime": 0.637}}, "density_of_states_at_the_chemical_potential_per_eV_and_atom_of_the_conductor": 0.453, "the_bulk's_density_of_states": 0.194, "mean_of_the_two_faces'_work_functions_eV": 5.51, "adsorption_energy_eV_per_atom": -2.97}, "RPBE": {"lengths_scaled_by": 1.0122, "ballistic_conductance_along": {"[001]": {"in_quanta_of_2e2_over_h_per_nm_of_width": 7.19, "per_area_of_the_cross_section_per_fOhm_m2": 0.866, "the_bulk's_per_fOhm_m2": 0.345, "over_the_bulk's": 2.51, "over_the_bare_film's": 0.828, "quanta_with_the_chemical_potential_shifted_by_eV": {"-0.2": 6.57, "-0.1": 7.03, "+0.1": 7.15, "+0.2": 7.03}, "conductivity_over_the_bulk's_if_all_states_had_one_lifetime": 2.05}, "[1-10]": {"in_quanta_of_2e2_over_h_per_nm_of_width": 3.86, "per_area_of_the_cross_section_per_fOhm_m2": 0.465, "the_bulk's_per_fOhm_m2": 0.321, "over_the_bulk's": 1.45, "over_the_bare_film's": 0.561, "quanta_with_the_chemical_potential_shifted_by_eV": {"-0.2": 3.79, "-0.1": 4.04, "+0.1": 3.64, "+0.2": 3.44}, "conductivity_over_the_bulk's_if_all_states_had_one_lifetime": 0.603}}, "density_of_states_at_the_chemical_potential_per_eV_and_atom_of_the_conductor": 0.479, "the_bulk's_density_of_states": 0.21, "mean_of_the_two_faces'_work_functions_eV": 5.31, "adsorption_energy_eV_per_atom": -2.59}, "PBEsol+SOC": {"lengths_scaled_by": 0.9989, "ballistic_conductance_along": {"[001]": {"in_quanta_of_2e2_over_h_per_nm_of_width": 7.28, "per_area_of_the_cross_section_per_fOhm_m2": 0.889, "the_bulk's_per_fOhm_m2": 0.326, "over_the_bulk's": 2.73, "over_the_bare_film's": 0.85, "quanta_with_the_chemical_potential_shifted_by_eV": {"-0.2": 6.45, "-0.1": 6.94, "+0.1": 7.3, "+0.2": 7.24}, "conductivity_over_the_bulk's_if_all_states_had_one_lifetime": 2.34}, "[1-10]": {"in_quanta_of_2e2_over_h_per_nm_of_width": 3.49, "per_area_of_the_cross_section_per_fOhm_m2": 0.426, "the_bulk's_per_fOhm_m2": 0.307, "over_the_bulk's": 1.39, "over_the_bare_film's": 0.709, "quanta_with_the_chemical_potential_shifted_by_eV": {"-0.2": 3.57, "-0.1": 3.48, "+0.1": 3.46, "+0.2": 3.34}, "conductivity_over_the_bulk's_if_all_states_had_one_lifetime": 0.648}}, "density_of_states_at_the_chemical_potential_per_eV_and_atom_of_the_conductor": 0.46, "the_bulk's_density_of_states": 0.198}}, "agreement_on_the_conductance_per_area": {"[001]": {"range_across_methods_as_percent_of_their_mean": 3, "it_is": "above the bulk's in every method"}, "[1-10]": {"range_across_methods_as_percent_of_their_mean": 12, "it_is": "above the bulk's in every method"}}, "inside_the_film": {"about": "In r²SCAN. The shares of the conductance along [001] weigh each state by its projections on the atoms' spheres, which favour d orbitals.", "layers": 3, "spacings_of_the_top_layers_in_the_bulk_and_here_A": [[2.117, 2.181], [2.117, 2.092]], "the_cover": {"atoms_per_nm2": 7.9, "height_over_the_conductor's_highest_atom_A": 0.87, "bonds_within_1.25_times_its_shortest_A": {"Al": [1.8, 1.8], "Ir": [2.18]}, "percent_of_the_conductance": 5.4}, "percent_of_the_conductance_by_layer_from_the_top": [["AlIr", 33.4], ["AlIr", 29.3], ["AlIr", 31.9]]}, "structure_in_r²SCAN": {"repeat_A": [[2.994, 0.0, 0.0], [0.0, 4.2342, 0.0]], "currents'_directions": {"[001]": [1.0, 0.0, 0.0], "[1-10]": [0.0, 1.0, 0.0]}, "atoms_A": [["Al", 1.607, 2.071, 7.467], ["Ir", 0.11, -0.038, 7.546], ["Al", 1.607, -0.081, 9.532], ["Ir", 0.11, 2.072, 9.664], ["Al", 1.607, 2.145, 12.045], ["Ir", 0.11, -0.013, 11.513], ["O", 0.11, 1.655, 12.914]]}, "run_times": ["r²SCAN relaxation of a bulk crystal, in VASP, 2 runs (2 atoms): 14 to 30 s each on 16 vCPUs (AMD EPYC, Intel Xeon).", "r²SCAN bands of a bulk crystal, in VASP (2 atoms): 259 s on 16 vCPUs (AMD EPYC).", "PBEsol relaxation of a bulk crystal, in VASP, 2 runs (2 atoms): 6 to 9 s each on 16 vCPUs (AMD EPYC, Intel Xeon).", "PBEsol bands of a bulk crystal, in VASP (2 atoms): 107 s on 16 vCPUs (AMD EPYC).", "RPBE relaxation of a bulk crystal, in VASP, 2 runs (2 atoms): 5 to 11 s each on 16 vCPUs (Intel Xeon).", "RPBE bands of a bulk crystal, in VASP (2 atoms): 81 s on 16 vCPUs (AMD EPYC).", "PBEsol bands with spin–orbit coupling of a bulk crystal, in VASP (2 atoms): 202 s on 16 vCPUs (Intel Xeon).", "PBEsol relaxation of a film, in VASP, 9 runs (6 to 7 atoms): 26 to 725 s each on 16 vCPUs (AMD EPYC, Intel Xeon).", "r²SCAN relaxation of a film, in VASP, 2 runs (6 to 7 atoms): 162 to 375 s each on 16 vCPUs (AMD EPYC).", "r²SCAN single point of a film, in VASP, 5 runs (6 to 7 atoms): 125 to 498 s each on 16 vCPUs (AMD EPYC, Intel Xeon).", "r²SCAN bands of a film, in VASP, 2 runs (6 to 7 atoms): 2,701 to 2,948 s each on 16 vCPUs (Intel Xeon).", "r²SCAN single point of a bulk crystal, in VASP (2 atoms): 103 s on 16 vCPUs (AMD EPYC).", "PBEsol bands of a film, in VASP, 2 runs (6 to 7 atoms): 1,401 to 1,559 s each on 16 vCPUs (AMD EPYC).", "PBEsol single point of a bulk crystal, in VASP (2 atoms): 40 s on 16 vCPUs (AMD EPYC).", "RPBE bands of a film, in VASP, 2 runs (6 to 7 atoms): 735 to 1,416 s each on 16 vCPUs (AMD EPYC, Intel Xeon).", "RPBE single point of a bulk crystal, in VASP (2 atoms): 69 s on 16 vCPUs (AMD EPYC).", "PBEsol bands with spin–orbit coupling of a film, in VASP, 2 runs (6 to 7 atoms): 4,379 to 4,623 s each on 16 vCPUs (AMD EPYC).", "r²SCAN relaxation of a molecule, in VASP, 2 runs (2 atoms): 24 to 63 s each on 16 vCPUs (AMD EPYC).", "r²SCAN single point of a molecule, in VASP (2 atoms): 34 s on 16 vCPUs (AMD EPYC).", "PBEsol single point of a film, in VASP (6 atoms): 87 s on 16 vCPUs (Intel Xeon).", "PBEsol relaxation of a molecule, in VASP, 2 runs (2 atoms): 14 to 30 s each on 16 vCPUs (AMD EPYC).", "PBEsol single point of a molecule, in VASP (2 atoms): 14 s on 16 vCPUs (AMD EPYC).", "RPBE single point of a film, in VASP (6 atoms): 75 s on 16 vCPUs (AMD EPYC).", "RPBE relaxation of a molecule, in VASP, 2 runs (2 atoms): 17 to 28 s each on 16 vCPUs (AMD EPYC).", "RPBE single point of a molecule, in VASP (2 atoms): 13 s on 16 vCPUs (AMD EPYC)."]}